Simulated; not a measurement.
{"formula": "(H3O)ClO4", "space_group": "P2_1/c", "property": "refractive index and optical absorption", "method": {"name": "r²SCAN+rVV10 by independent particles, moved to HSE06's gap, without excitons, local fields, phonons or spin–orbit coupling", "program": "dft", "known_error": "In our tests on three crystals of molecules or rare-gas atoms the refractive index was 6 to 9% too high, partly because their relaxed cells are denser than the measured ones."}, "notes": ["The onsets rest on HSE06's gap, which is too narrow in such crystals, and leave out excitons, which lower a real edge and so take back much of that error, or reverse it. In our two tests, that gap lay 0.3 and 0.4 eV above the measured edge of absorption.", "The remaining notes are on the crystal's structure and ground state.", "In a crystal of molecules, the gap in r²SCAN+rVV10 was typically 35 to 45% narrower than by G₀W₀ in our tests."], "caution": "The crystal's structure or ground state is in some doubt; see the notes after the results.", "structure": {"cell": {"a": 5.27, "b": 9.154, "c": 8.422, "beta": 120.2}, "sites": [["H", "4e", 0.0632, 0.1024, 0.1752], ["H", "4e", 0.1048, 0.2253, 0.7374], ["H", "4e", 0.1697, 0.677, 0.2764], ["Cl", "4e", 0.4403, 0.0307, 0.7177], ["O", "4e", 0.0416, 0.695, 0.331], ["O", "4e", 0.243, 0.5515, 0.6898], ["O", "4e", 0.301, 0.0993, 0.5415], ["O", "4e", 0.3287, 0.0928, 0.8305], ["O", "4e", 0.3841, 0.6261, 0.2014]], "relaxed_in": "r²SCAN+rVV10", "starting_structure": "a calculated one from the Materials Project"}, "values": {"refractive_index_at_long_wavelengths": 1.57, "electronic_permittivity": 2.47, "refractive_index_at_589_nm": 1.58, "refractive_index_at_589_nm_by_polarisation": {"perpendicular to the ab plane": 1.56, "along b": 1.59, "along a": 1.6}, "birefringence_at_long_wavelengths": 0.037, "birefringence_at_589_nm": 0.038, "abbe_number": 80, "onset_of_direct_absorption_at_1_per_μm_eV": 8.91, "onset_above_band_gap_eV": 0.96, "onset_of_direct_absorption_at_10_per_μm_eV": 9.4, "direct_absorption_at_589_nm_per_μm": 0, "efficiency_of_an_ideal_solar_cell_0.5_μm_thick_by_direct_absorption_percent": 0.0}, "ground_state": {"method": "r²SCAN+rVV10", "program": "dft", "energy_above_hull_meV_per_atom": 63, "magnetic_order": "none"}, "notes_on_the_results": {"notes": ["Every transition is moved up by 1.40 eV, which makes the least direct gap 7.95 eV, as in HSE06. That is also its band gap.", "The transition across r²SCAN+rVV10's least direct gap, at Γ, is weak: its Kane energy 2|p|²/m is 0.01 eV, as a mean over polarisations. That is summed over the 2 transitions within about 0.03 eV of the lowest. The first transition at that point whose mean Kane energy is 1 eV or more lies 1.48 eV higher.", "Direct absorption that is under 1 per μm, but can still matter in a thick piece, begins at the least direct gap of 7.95 eV.", "Some polarisation reaches 1 per μm at 8.85 eV, and at 8.97 eV all of them do, a spread of 0.11 eV. The first polarisation lies at 17° from c and the last at 47° from a, 90° apart.", "Up to 15 eV, the mean ε₂, smoothed by 0.1 eV, has peaks of 4.7 at 10.4 eV and 4.0 at 12.5 eV.", "The remaining notes are on the crystal's structure and ground state.", "Learned potentials relaxed some other structures of this formula and put them higher, and DFT didn't calculate them, so one may still be lower."]}, "run_times": {"this_property": ["HSE06 single point with band energies (36 atoms, 20 k-points, bands at 7 k-points): 13 s on 16 vCPUs (AMD EPYC).", "r²SCAN+rVV10 single point with independent-particle optics (36 atoms, 48 k-points, 24-point k-mesh for the optics, 177 bands, k·p interpolation between the k-points): 38 s on 16 vCPUs (Intel Xeon).", "r²SCAN+rVV10 single point with independent-particle optics (36 atoms, 48 k-points, 1 k-point for the optics, 67 empty bands): 18 s on 16 vCPUs (Intel Xeon).", "Together these used 18 vCPU-minutes."]}}